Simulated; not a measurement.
{"material": "amorphous Si₀.₇Ga₀.₃O₁.₁₃N₀.₄₈ on 4H-SiC", "family": "amorphous insulators on GaN and silicon carbide", "design": {"channel": "4H-SiC", "host": "Si", "guest": "Ga", "share": 0.3, "nitrogen": 0.3}, "what": "one periodic stack of amorphous Si₀.₇Ga₀.₃O₁.₁₃N₀.₄₈ and 4H-SiC(0001), with two interfaces", "formula": "Ga14C120H24N26O60Si153", "method": "Quenched from the melt with the learned potential PET-MAD, and partly relaxed in r²SCAN with the channel's inner planes held. The barriers use this stack's line-up, HSE06 edges for the channel, and dielectric-dependent PBE0 edges for the vibrating glass. The channel is two mirrored halves, whose backs are capped with hydrogen and face each other across a gap.", "check_against_measurements": {"summary": "Barriers for holes were compared with 18 photoemission values from three groups, mostly of simple oxides on GaN. A change of insulator within one group's values was 0.63 eV off, against 1.03 eV for predicting no change, but among the metal oxides alone it was hardly better than predicting no change. Barriers for electrons failed the same check (1.6 eV off, no better than no change), and oxynitrides, the interface's own dipole and the other properties are unchecked.", "properties": {"barrier for holes": {"bar": "missed, with an error in a change of 0.63 eV, where 0.5 was allowed and predicting no change gives 1.03", "least_change_taken_as_resolved": "0.65 eV"}}, "failed": {"barrier for electrons": "an error in a change of 1.63 eV, against a bar of 0.50 and 1.60 for predicting no change"}}, "known_limit": "Against 12 measured cases on GaN and SiC, ten of this method's conduction edges were within about 0.8 eV, as often high as low. MgO's was about 3 eV too low, and that of an oxide of Al and Ti 1.5 eV too high. So a change in the barrier for electrons between insulators was no better than predicting none.", "caveats": ["By our own rule, a cell is partly crystallised if its cations' strongest Bragg peak is over half a perfect crystal's. Glassy ones have 0.15 to 0.4 of it, and some lie between.", "The hybrid's gaps of these glasses can miss those of real films by about 2 eV either way. Silica's is 9.9 eV against a measured 8.9 (Afanas'ev and Stesmans, 2000), and MgO's barriers on GaN are 2.3 eV for holes and 0.1 for electrons, against a measured 1.2 and 2.8 (Supardan and colleagues, 2019)."], "against_photoemission": "This very pair wasn't compared. In the check's SiO₂ on 4H-SiC, the insulator's conduction edge over the channel's valence edge is 0.13 eV above one group's measured value, and the barrier for holes is 0.88 eV above one group's measured value. Nitrogen moves the valence edge, and this design may miss by another amount.", "quench_ps": 13.8, "partly_crystallised": false, "strongest_bragg_peak_of_the_cations": 0.246, "barriers_ev": {"electrons": 0.674, "holes": 2.179}, "r2scan_gap_at_one_k_point_ev": 2.155, "largest_force_left_ev_angstrom": 0.046, "structure_from_learned_potential": {"lattice_angstrom": [[9.228, 5.328, 0.0], [-9.228, 5.328, 0.0], [0.0, 0.0, 47.563]], "sites_fractional": [["Si", 0.9974, 0.5039, 0.5745], ["Si", 0.164, 0.8291, 0.5763], ["Si", 0.0034, 0.0173, 0.5778], ["Si", 0.1729, 0.3451, 0.5782], ["Si", 0.3378, 0.6747, 0.5774], ["Si", 0.3346, 0.1665, 0.5769], ["Si", 0.5009, 0.5043, 0.5748], ["Si", 0.6669, 0.8382, 0.5777], ["Si", 0.4994, 0.0021, 0.5744], ["Si", 0.6653, 0.3412, 0.5739], ["Si", 0.8308, 0.6698, 0.5753], ["Si", 0.8303, 0.1734, 0.5775], ["C", 0.1675, 0.667, 0.562], ["C", 0.3295, 0.999, 0.5627], ["C", 0.1717, 0.1758, 0.564], ["C", 0.3354, 0.5075, 0.5637], ["C", 0.5022, 0.8368, 0.5627], ["C", 0.4958, 0.3348, 0.5619], ["C", 0.6668, 0.6727, 0.5625], ["C", 0.8325, 0.0063, 0.5643], ["C", 0.6662, 0.172, 0.5628], ["C", 0.8331, 0.5057, 0.5612], ["C", 0.9998, 0.8411, 0.5655], ["C", 0.0002, 0.3356, 0.5642], ["Si", 0.1674, 0.6668, 0.523], ["Si", 0.3322, 0.9996, 0.5232], ["Si", 0.1679, 0.1686, 0.5238], ["Si", 0.3332, 0.5012, 0.5236], ["Si", 0.5002, 0.8332, 0.5233], ["Si", 0.4985, 0.333, 0.5228], ["Si", 0.6666, 0.668, 0.5231], ["Si", 0.8329, 0.0011, 0.5239], ["Si", 0.6669, 0.1674, 0.5231], ["Si", 0.8333, 0.5011, 0.5224], ["Si", 0.0001, 0.8352, 0.524], ["Si", 0.0, 0.3331, 0.5237], ["C", 0.1667, 0.5, 0.5101], ["C", 0.3333, 0.8333, 0.5101], ["C", 0.1667, 1.0, 0.5101], ["C", 0.3333, 0.3333, 0.5101], ["C", 0.5, 0.6667, 0.5101], ["C", 0.5, 0.1667, 0.5101], ["C", 0.6667, 0.5, 0.5101], ["C", 0.8333, 0.8333, 0.5101], ["C", 0.6667, 1.0, 0.5101], ["C", 0.8333, 0.3333, 0.5101], ["C", 0.0, 0.6667, 0.5101], ["C", 0.0, 0.1667, 0.5101], ["Si", 0.1667, 0.5, 0.4703], ["Si", 0.3333, 0.8333, 0.4703], ["Si", 0.1667, 1.0, 0.4703], ["Si", 0.3333, 0.3333, 0.4703], ["Si", 0.5, 0.6667, 0.4703], ["Si", 0.5, 0.1667, 0.4703], ["Si", 0.6667, 0.5, 0.4703], ["Si", 0.8333, 0.8333, 0.4703], ["Si", 0.6667, 1.0, 0.4703], ["Si", 0.8333, 0.3333, 0.4703], ["Si", 0.0, 0.6667, 0.4703], ["Si", 0.0, 0.1667, 0.4703], ["C", 0.1667, 0.6667, 0.457], ["C", 0.3333, 0.0, 0.457], ["C", 0.1667, 0.1667, 0.457], ["C", 0.3333, 0.5, 0.457], ["C", 0.5, 0.8333, 0.457], ["C", 0.5, 0.3333, 0.457], ["C", 0.6667, 0.6667, 0.457], ["C", 0.8333, 0.0, 0.457], ["C", 0.6667, 0.1667, 0.457], ["C", 0.8333, 0.5, 0.457], ["C", 0.0, 0.8333, 0.457], ["C", 0.0, 0.3333, 0.457], ["Si", 0.1667, 0.6667, 0.4173], ["Si", 0.3333, 0.0, 0.4173], ["Si", 0.1667, 0.1667, 0.4173], ["Si", 0.3333, 0.5, 0.4173], ["Si", 0.5, 0.8333, 0.4173], ["Si", 0.5, 0.3333, 0.4173], ["Si", 0.6667, 0.6667, 0.4173], ["Si", 0.8333, 0.0, 0.4173], ["Si", 0.6667, 0.1667, 0.4173], ["Si", 0.8333, 0.5, 0.4173], ["Si", 0.0, 0.8333, 0.4173], ["Si", 0.0, 0.3333, 0.4173], ["C", 1.0, 0.5, 0.4042], ["C", 0.1667, 0.8333, 0.4042], ["C", 0.0, 0.0, 0.4042], ["C", 0.1667, 0.3333, 0.4042], ["C", 0.3333, 0.6667, 0.4042], ["C", 0.3333, 0.1667, 0.4042], ["C", 0.5, 0.5, 0.4042], ["C", 0.6667, 0.8333, 0.4042], ["C", 0.5, 1.0, 0.4042], ["C", 0.6667, 0.3333, 0.4042], ["C", 0.8333, 0.6667, 0.4042], ["C", 0.8333, 0.1667, 0.4042], ["Si", 1.0, 0.5, 0.3644], ["Si", 0.1667, 0.8333, 0.3644], ["Si", 0.0, 0.0, 0.3644], ["Si", 0.1667, 0.3333, 0.3644], ["Si", 0.3333, 0.6667, 0.3644], ["Si", 0.3333, 0.1667, 0.3644], ["Si", 0.5, 0.5, 0.3644], ["Si", 0.6667, 0.8333, 0.3644], ["Si", 0.5, 1.0, 0.3644], ["Si", 0.6667, 0.3333, 0.3644], ["Si", 0.8333, 0.6667, 0.3644], ["Si", 0.8333, 0.1667, 0.3644], ["C", 0.1667, 0.6667, 0.3512], ["C", 0.3333, 0.0, 0.3512], ["C", 0.1667, 0.1667, 0.3512], ["C", 0.3333, 0.5, 0.3512], ["C", 0.5, 0.8333, 0.3512], ["C", 0.5, 0.3333, 0.3512], ["C", 0.6667, 0.6667, 0.3512], ["C", 0.8333, 0.0, 0.3512], ["C", 0.6667, 0.1667, 0.3512], ["C", 0.8333, 0.5, 0.3512], ["C", 0.0, 0.8333, 0.3512], ["C", 0.0, 0.3333, 0.3512], ["H", 0.1667, 0.6667, 0.3287], ["H", 0.3333, 0.0, 0.3287], ["H", 0.1667, 0.1667, 0.3287], ["H", 0.3333, 0.5, 0.3287], ["H", 0.5, 0.8333, 0.3287], ["H", 0.5, 0.3333, 0.3287], ["H", 0.6667, 0.6667, 0.3287], ["H", 0.8333, 0.0, 0.3287], ["H", 0.6667, 0.1667, 0.3287], ["H", 0.8333, 0.5, 0.3287], ["H", 0.0, 0.8333, 0.3287], ["H", 0.0, 0.3333, 0.3287], ["Si", 0.9991, 0.4942, 0.0022], ["Si", 0.1621, 0.825, 0.9995], ["Si", 0.0017, 0.9977, 0.9984], ["Si", 0.1662, 0.3317, 0.0003], ["Si", 0.3348, 0.6656, 0.0007], ["Si", 0.3282, 0.1613, 0.0014], ["Si", 0.5048, 0.4982, 0.9966], ["Si", 0.6652, 0.8316, 0.9998], ["Si", 0.4983, 0.9954, 0.0004], ["Si", 0.6601, 0.3253, 0.0004], ["Si", 0.8341, 0.6601, 0.9977], ["Si", 0.8354, 0.1669, 0.9999], ["C", 0.1662, 0.6639, 0.0136], ["C", 0.3293, 0.9933, 0.013], ["C", 0.1642, 0.1642, 0.0133], ["C", 0.3363, 0.498, 0.0117], ["C", 0.5001, 0.8318, 0.0144], ["C", 0.4965, 0.3286, 0.0133], ["C", 0.6702, 0.6661, 0.0117], ["C", 0.8347, 0.9987, 0.0118], ["C", 0.6659, 0.1629, 0.0127], ["C", 0.8293, 0.4939, 0.0131], ["C", 0.9983, 0.8286, 0.012], ["C", 0.0001, 0.3301, 0.0148], ["Si", 0.167, 0.6669, 0.0532], ["Si", 0.3323, 0.9982, 0.0529], ["Si", 0.1661, 0.1664, 0.0529], ["Si", 0.3346, 0.4997, 0.0522], ["Si", 0.5001, 0.8332, 0.0533], ["Si", 0.4994, 0.3331, 0.0527], ["Si", 0.6676, 0.6665, 0.052], ["Si", 0.8338, 0.9998, 0.0523], ["Si", 0.6666, 0.1662, 0.0528], ["Si", 0.8319, 0.499, 0.0529], ["Si", 0.9992, 0.8323, 0.0523], ["Si", 0.9999, 0.3327, 0.0536], ["C", 0.1667, 0.5, 0.0661], ["C", 0.3333, 0.8333, 0.0661], ["C", 0.1667, 1.0, 0.0661], ["C", 0.3333, 0.3333, 0.0661], ["C", 0.5, 0.6667, 0.0661], ["C", 0.5, 0.1667, 0.0661], ["C", 0.6667, 0.5, 0.0661], ["C", 0.8333, 0.8333, 0.0661], ["C", 0.6667, 1.0, 0.0661], ["C", 0.8333, 0.3333, 0.0661], ["C", 0.0, 0.6667, 0.0661], ["C", 0.0, 0.1667, 0.0661], ["Si", 0.1667, 0.5, 0.1059], ["Si", 0.3333, 0.8333, 0.1059], ["Si", 0.1667, 1.0, 0.1059], ["Si", 0.3333, 0.3333, 0.1059], ["Si", 0.5, 0.6667, 0.1059], ["Si", 0.5, 0.1667, 0.1059], ["Si", 0.6667, 0.5, 0.1059], ["Si", 0.8333, 0.8333, 0.1059], ["Si", 0.6667, 1.0, 0.1059], ["Si", 0.8333, 0.3333, 0.1059], ["Si", 0.0, 0.6667, 0.1059], ["Si", 0.0, 0.1667, 0.1059], ["C", 0.1667, 0.6667, 0.1191], ["C", 0.3333, 0.0, 0.1191], ["C", 0.1667, 0.1667, 0.1191], ["C", 0.3333, 0.5, 0.1191], ["C", 0.5, 0.8333, 0.1191], ["C", 0.5, 0.3333, 0.1191], ["C", 0.6667, 0.6667, 0.1191], ["C", 0.8333, 0.0, 0.1191], ["C", 0.6667, 0.1667, 0.1191], ["C", 0.8333, 0.5, 0.1191], ["C", 0.0, 0.8333, 0.1191], ["C", 0.0, 0.3333, 0.1191], ["Si", 0.1667, 0.6667, 0.1588], ["Si", 0.3333, 0.0, 0.1588], ["Si", 0.1667, 0.1667, 0.1588], ["Si", 0.3333, 0.5, 0.1588], ["Si", 0.5, 0.8333, 0.1588], ["Si", 0.5, 0.3333, 0.1588], ["Si", 0.6667, 0.6667, 0.1588], ["Si", 0.8333, 0.0, 0.1588], ["Si", 0.6667, 0.1667, 0.1588], ["Si", 0.8333, 0.5, 0.1588], ["Si", 0.0, 0.8333, 0.1588], ["Si", 0.0, 0.3333, 0.1588], ["C", 1.0, 0.5, 0.1719], ["C", 0.1667, 0.8333, 0.1719], ["C", 0.0, 0.0, 0.1719], ["C", 0.1667, 0.3333, 0.1719], ["C", 0.3333, 0.6667, 0.1719], ["C", 0.3333, 0.1667, 0.1719], ["C", 0.5, 0.5, 0.1719], ["C", 0.6667, 0.8333, 0.1719], ["C", 0.5, 1.0, 0.1719], ["C", 0.6667, 0.3333, 0.1719], ["C", 0.8333, 0.6667, 0.1719], ["C", 0.8333, 0.1667, 0.1719], ["Si", 1.0, 0.5, 0.2117], ["Si", 0.1667, 0.8333, 0.2117], ["Si", 0.0, 0.0, 0.2117], ["Si", 0.1667, 0.3333, 0.2117], ["Si", 0.3333, 0.6667, 0.2117], ["Si", 0.3333, 0.1667, 0.2117], ["Si", 0.5, 0.5, 0.2117], ["Si", 0.6667, 0.8333, 0.2117], ["Si", 0.5, 1.0, 0.2117], ["Si", 0.6667, 0.3333, 0.2117], ["Si", 0.8333, 0.6667, 0.2117], ["Si", 0.8333, 0.1667, 0.2117], ["C", 0.1667, 0.6667, 0.225], ["C", 0.3333, 0.0, 0.225], ["C", 0.1667, 0.1667, 0.225], ["C", 0.3333, 0.5, 0.225], ["C", 0.5, 0.8333, 0.225], ["C", 0.5, 0.3333, 0.225], ["C", 0.6667, 0.6667, 0.225], ["C", 0.8333, 0.0, 0.225], ["C", 0.6667, 0.1667, 0.225], ["C", 0.8333, 0.5, 0.225], ["C", 0.0, 0.8333, 0.225], ["C", 0.0, 0.3333, 0.225], ["H", 0.1667, 0.6667, 0.2475], ["H", 0.3333, 0.0, 0.2475], ["H", 0.1667, 0.1667, 0.2475], ["H", 0.3333, 0.5, 0.2475], ["H", 0.5, 0.8333, 0.2475], ["H", 0.5, 0.3333, 0.2475], ["H", 0.6667, 0.6667, 0.2475], ["H", 0.8333, 0.0, 0.2475], ["H", 0.6667, 0.1667, 0.2475], ["H", 0.8333, 0.5, 0.2475], ["H", 0.0, 0.8333, 0.2475], ["H", 0.0, 0.3333, 0.2475], ["O", 0.734, 0.8601, 0.8974], ["O", 0.9, 0.8003, 0.7049], ["O", 0.7999, 0.6488, 0.8724], ["O", 0.192, 0.1513, 0.6533], ["Si", 0.5209, 0.5599, 0.6719], ["O", 0.8105, 0.1855, 0.6125], ["Ga", 0.6516, 0.0334, 0.6951], ["N", 0.5016, 0.7222, 0.7619], ["N", 0.9858, 0.6129, 0.8258], ["O", 0.6426, 0.8395, 0.9658], ["Si", 0.927, 0.1887, 0.8151], ["O", 0.5114, 0.2658, 0.8738], ["Si", 0.3209, 0.1168, 0.6459], ["O", 0.8594, 0.8673, 0.6496], ["Si", 0.5621, 0.7856, 0.8933], ["N", 0.0089, 0.492, 0.9662], ["N", 0.3464, 0.6885, 0.6143], ["O", 0.0534, 0.2073, 0.8356], ["Si", 0.0044, 0.3377, 0.9535], ["Ga", 0.8662, 0.7488, 0.7424], ["O", 0.0447, 0.6107, 0.9165], ["O", 0.3255, 0.0742, 0.918], ["N", 0.1562, 0.5752, 0.6535], ["O", 0.2431, 0.028, 0.6989], ["O", 0.1344, 0.799, 0.9629], ["Si", 0.2681, 0.5306, 0.6353], ["O", 0.2665, 0.777, 0.8452], ["O", 0.2965, 0.3287, 0.8999], ["Ga", 0.8111, 0.6164, 0.8328], ["N", 0.6408, 0.0258, 0.7703], ["Si", 0.3161, 0.9313, 0.6901], ["O", 0.9674, 0.4361, 0.8712], ["Ga", 0.8641, 0.7266, 0.6687], ["O", 0.5909, 0.73, 0.6652], ["N", 0.4993, 0.8159, 0.8143], ["Si", 0.396, 0.6805, 0.7912], ["O", 0.2129, 0.7587, 0.6982], ["O", 0.8079, 0.6446, 0.6097], ["N", 0.7333, 0.2717, 0.6599], ["O", 0.4975, 0.6142, 0.8857], ["N", 0.9822, 0.6566, 0.66], ["Si", 0.6372, 0.884, 0.7509], ["O", 0.0066, 0.3468, 0.9197], ["O", 0.0368, 0.0875, 0.7374], ["N", 0.4949, 0.9878, 0.9637], ["O", 0.0402, 0.8924, 0.9097], ["O", 0.6653, 0.9083, 0.7183], ["Si", 0.0645, 0.6387, 0.6311], ["O", 0.3619, 0.4915, 0.6579], ["Ga", 0.7915, 0.1996, 0.7578], ["Ga", 0.1445, 0.9861, 0.941], ["Ga", 0.6091, 0.1784, 0.6265], ["N", 0.4925, 0.9978, 0.6102], ["O", 0.2363, 0.1225, 0.8519], ["Ga", 0.6461, 0.6866, 0.7804], ["O", 0.307, 0.084, 0.7708], ["N", 0.6713, 0.3869, 0.7088], ["Si", 0.2196, 0.2408, 0.8336], ["N", 0.5218, 0.0514, 0.8274], ["Si", 0.1483, 0.9383, 0.7781], ["O", 0.8365, 0.3867, 0.754], ["O", 0.6862, 0.4495, 0.918], ["Si", 0.9107, 0.444, 0.84], ["N", 0.6558, 0.6205, 0.8163], ["Si", 0.6608, 0.5028, 0.622], ["Ga", 0.4637, 0.1293, 0.9476], ["Si", 0.4409, 0.8769, 0.8424], ["O", 0.4844, 0.8072, 0.9204], ["N", 0.5337, 0.5, 0.9622], ["Ga", 0.8633, 0.8023, 0.8968], ["N", 0.6565, 0.3525, 0.6094], ["Si", 0.3723, 0.2501, 0.7803], ["O", 0.4742, 0.0036, 0.7033], ["Ga", 0.6847, 0.4445, 0.8812], ["Si", 0.3397, 0.4692, 0.8809], ["Si", 0.6159, 0.9945, 0.8059], ["Si", 0.8242, 0.3782, 0.7197], ["Si", 0.0061, 0.6321, 0.9493], ["O", 0.1861, 0.8653, 0.8032], ["N", 0.0645, 0.835, 0.7499], ["O", 0.6704, 0.8425, 0.612], ["O", 0.4938, 0.3306, 0.8071], ["Si", 0.1619, 0.7188, 0.8172], ["N", 0.3253, 0.9565, 0.6539], ["O", 0.7742, 0.0461, 0.8212], ["N", 0.7363, 0.4064, 0.8446], ["N", 0.1678, 0.8006, 0.612], ["Si", 0.1003, 0.2024, 0.6336], ["O", 0.4501, 0.3445, 0.7518], ["Ga", 0.0844, 0.9621, 0.7192], ["O", 0.6912, 0.5814, 0.7499], ["O", 0.0142, 0.9981, 0.9644], ["Si", 0.8266, 0.1864, 0.6481], ["O", 0.9844, 0.5084, 0.6085], ["O", 0.5218, 0.8715, 0.8702], ["O", 0.5081, 0.5093, 0.7048], ["O", 0.6416, 0.3165, 0.9644], ["O", 0.3963, 0.5276, 0.7973], ["O", 0.0135, 0.0709, 0.6108], ["O", 0.9922, 0.2289, 0.6543], ["O", 0.791, 0.2078, 0.7166], ["Si", 0.6692, 0.4845, 0.9501], ["Si", 0.5745, 0.4495, 0.729], ["Si", 0.0843, 0.6169, 0.6823], ["O", 0.1434, 0.3302, 0.966], ["Si", 0.638, 0.3497, 0.6731], ["N", 0.7915, 0.8697, 0.7628], ["O", 0.4712, 0.2413, 0.6614], ["O", 0.9443, 0.1728, 0.7798], ["O", 0.3155, 0.1388, 0.9669], ["N", 0.655, 0.5164, 0.6586], ["Si", 0.9558, 0.0296, 0.7671], ["Ga", 0.3234, 0.1818, 0.8872], ["Ga", 0.56, 0.2325, 0.8377], ["O", 0.9756, 0.4937, 0.7048], ["O", 0.9148, 0.3324, 0.8173], ["O", 0.2282, 0.6443, 0.7954], ["N", 0.8437, 0.6261, 0.9604], ["O", 0.521, 0.5095, 0.6092], ["N", 0.3526, 0.4131, 0.8465], ["N", 0.1885, 0.3656, 0.6149], ["Si", 0.0671, 0.4867, 0.8992], ["O", 0.8578, 0.1959, 0.9656], ["O", 0.2263, 0.5281, 0.8876], ["Si", 0.4955, 0.8327, 0.9533], ["O", 0.3375, 0.1524, 0.6116], ["Si", 0.4806, 0.4829, 0.8202], ["N", 0.7104, 0.0152, 0.6587], ["Si", 0.7091, 0.8656, 0.6458], ["Si", 0.3411, 0.8598, 0.6254], ["O", 0.0393, 0.9923, 0.7913], ["O", 0.3514, 0.6915, 0.9666], ["O", 0.2431, 0.2503, 0.7989]]}, "structure_after_r2scan": {"lattice_angstrom": [[9.228, 5.328, 0.0], [-9.228, 5.328, 0.0], [0.0, 0.0, 47.563]], "sites_fractional": [["Si", 0.9973, 0.5028, 0.5745], ["Si", 0.1638, 0.828, 0.5765], ["Si", 0.0031, 0.0158, 0.5778], ["Si", 0.1725, 0.3435, 0.5783], ["Si", 0.3376, 0.6729, 0.5773], ["Si", 0.3342, 0.165, 0.5771], ["Si", 0.501, 0.5032, 0.5749], ["Si", 0.6674, 0.8371, 0.5776], ["Si", 0.4995, 0.0007, 0.5745], ["Si", 0.6655, 0.3403, 0.5741], ["Si", 0.8307, 0.6686, 0.5753], ["Si", 0.8304, 0.1722, 0.5774], ["C", 0.1673, 0.666, 0.5621], ["C", 0.3298, 0.9982, 0.5628], ["C", 0.1717, 0.1745, 0.5641], ["C", 0.3354, 0.5059, 0.5638], ["C", 0.5022, 0.8356, 0.5628], ["C", 0.4957, 0.3336, 0.5621], ["C", 0.6668, 0.6716, 0.5626], ["C", 0.8326, 0.0053, 0.5644], ["C", 0.6663, 0.1711, 0.5629], ["C", 0.8334, 0.5048, 0.5613], ["C", 0.9997, 0.8403, 0.5657], ["C", 0.0002, 0.3349, 0.5643], ["Si", 0.1673, 0.6665, 0.523], ["Si", 0.3321, 0.9993, 0.5233], ["Si", 0.168, 0.1685, 0.5239], ["Si", 0.3333, 0.5011, 0.5236], ["Si", 0.5002, 0.833, 0.5233], ["Si", 0.4983, 0.3327, 0.5229], ["Si", 0.6666, 0.6678, 0.5231], ["Si", 0.8329, 0.0009, 0.5239], ["Si", 0.6668, 0.1673, 0.5231], ["Si", 0.8332, 0.5008, 0.5225], ["Si", 0.0, 0.8349, 0.5241], ["Si", 0.0001, 0.333, 0.5238], ["C", 0.1667, 0.5, 0.5101], ["C", 0.3333, 0.8333, 0.5101], ["C", 0.1667, 1.0, 0.5101], ["C", 0.3333, 0.3333, 0.5101], ["C", 0.5, 0.6667, 0.5101], ["C", 0.5, 0.1667, 0.5101], ["C", 0.6667, 0.5, 0.5101], ["C", 0.8333, 0.8333, 0.5101], ["C", 0.6667, 1.0, 0.5101], ["C", 0.8333, 0.3333, 0.5101], ["C", 0.0, 0.6667, 0.5101], ["C", 0.0, 0.1667, 0.5101], ["Si", 0.1667, 0.5, 0.4703], ["Si", 0.3333, 0.8333, 0.4703], ["Si", 0.1667, 1.0, 0.4703], ["Si", 0.3333, 0.3333, 0.4703], ["Si", 0.5, 0.6667, 0.4703], ["Si", 0.5, 0.1667, 0.4703], ["Si", 0.6667, 0.5, 0.4703], ["Si", 0.8333, 0.8333, 0.4703], ["Si", 0.6667, 1.0, 0.4703], ["Si", 0.8333, 0.3333, 0.4703], ["Si", 0.0, 0.6667, 0.4703], ["Si", 0.0, 0.1667, 0.4703], ["C", 0.1667, 0.6667, 0.457], ["C", 0.3333, 0.0, 0.457], ["C", 0.1667, 0.1667, 0.457], ["C", 0.3333, 0.5, 0.457], ["C", 0.5, 0.8333, 0.457], ["C", 0.5, 0.3333, 0.457], ["C", 0.6667, 0.6667, 0.457], ["C", 0.8333, 0.0, 0.457], ["C", 0.6667, 0.1667, 0.457], ["C", 0.8333, 0.5, 0.457], ["C", 0.0, 0.8333, 0.457], ["C", 0.0, 0.3333, 0.457], ["Si", 0.1667, 0.6667, 0.4173], ["Si", 0.3333, 0.0, 0.4173], ["Si", 0.1667, 0.1667, 0.4173], ["Si", 0.3333, 0.5, 0.4173], ["Si", 0.5, 0.8333, 0.4173], ["Si", 0.5, 0.3333, 0.4173], ["Si", 0.6667, 0.6667, 0.4173], ["Si", 0.8333, 0.0, 0.4173], ["Si", 0.6667, 0.1667, 0.4173], ["Si", 0.8333, 0.5, 0.4173], ["Si", 0.0, 0.8333, 0.4173], ["Si", 0.0, 0.3333, 0.4173], ["C", 1.0, 0.5, 0.4042], ["C", 0.1667, 0.8333, 0.4042], ["C", 0.0, 0.0, 0.4042], ["C", 0.1667, 0.3333, 0.4042], ["C", 0.3333, 0.6667, 0.4042], ["C", 0.3333, 0.1667, 0.4042], ["C", 0.5, 0.5, 0.4042], ["C", 0.6667, 0.8333, 0.4042], ["C", 0.5, 1.0, 0.4042], ["C", 0.6667, 0.3333, 0.4042], ["C", 0.8333, 0.6667, 0.4042], ["C", 0.8333, 0.1667, 0.4042], ["Si", 1.0, 0.5, 0.3644], ["Si", 0.1667, 0.8333, 0.3644], ["Si", 0.0, 0.0, 0.3644], ["Si", 0.1667, 0.3333, 0.3644], ["Si", 0.3333, 0.6667, 0.3644], ["Si", 0.3333, 0.1667, 0.3644], ["Si", 0.5, 0.5, 0.3644], ["Si", 0.6667, 0.8333, 0.3644], ["Si", 0.5, 1.0, 0.3644], ["Si", 0.6667, 0.3333, 0.3644], ["Si", 0.8333, 0.6667, 0.3644], ["Si", 0.8333, 0.1667, 0.3644], ["C", 0.1667, 0.6667, 0.3512], ["C", 0.3333, 0.0, 0.3512], ["C", 0.1667, 0.1667, 0.3512], ["C", 0.3333, 0.5, 0.3512], ["C", 0.5, 0.8333, 0.3512], ["C", 0.5, 0.3333, 0.3512], ["C", 0.6667, 0.6667, 0.3512], ["C", 0.8333, 0.0, 0.3512], ["C", 0.6667, 0.1667, 0.3512], ["C", 0.8333, 0.5, 0.3512], ["C", 0.0, 0.8333, 0.3512], ["C", 0.0, 0.3333, 0.3512], ["H", 0.1667, 0.6667, 0.3287], ["H", 0.3333, 0.0, 0.3287], ["H", 0.1667, 0.1667, 0.3287], ["H", 0.3333, 0.5, 0.3287], ["H", 0.5, 0.8333, 0.3287], ["H", 0.5, 0.3333, 0.3287], ["H", 0.6667, 0.6667, 0.3287], ["H", 0.8333, 0.0, 0.3287], ["H", 0.6667, 0.1667, 0.3287], ["H", 0.8333, 0.5, 0.3287], ["H", 0.0, 0.8333, 0.3287], ["H", 0.0, 0.3333, 0.3287], ["Si", 0.9996, 0.494, 0.0023], ["Si", 0.1625, 0.8248, 0.9997], ["Si", 0.0021, 0.9973, 0.9984], ["Si", 0.1666, 0.3314, 0.0004], ["Si", 0.3351, 0.6651, 0.0007], ["Si", 0.3289, 0.1611, 0.0014], ["Si", 0.5056, 0.4977, 0.9968], ["Si", 0.6655, 0.8313, 0.0], ["Si", 0.4989, 0.9953, 0.0004], ["Si", 0.6609, 0.3252, 0.0007], ["Si", 0.8345, 0.66, 0.9978], ["Si", 0.8359, 0.1666, 0.9999], ["C", 0.1667, 0.6637, 0.0135], ["C", 0.33, 0.9932, 0.013], ["C", 0.165, 0.1643, 0.0132], ["C", 0.3362, 0.4978, 0.0117], ["C", 0.5002, 0.8312, 0.0144], ["C", 0.4969, 0.328, 0.0134], ["C", 0.6704, 0.6662, 0.0118], ["C", 0.8349, 0.9984, 0.0117], ["C", 0.6665, 0.1627, 0.0128], ["C", 0.8299, 0.4938, 0.0131], ["C", 0.9988, 0.8283, 0.0121], ["C", 0.0005, 0.3298, 0.0148], ["Si", 0.1671, 0.6668, 0.0532], ["Si", 0.3322, 0.998, 0.0529], ["Si", 0.1662, 0.1665, 0.0529], ["Si", 0.3345, 0.4995, 0.0522], ["Si", 0.5001, 0.8331, 0.0533], ["Si", 0.4992, 0.3328, 0.0528], ["Si", 0.6678, 0.6667, 0.052], ["Si", 0.8339, 0.9997, 0.0523], ["Si", 0.6667, 0.166, 0.0529], ["Si", 0.8319, 0.4988, 0.0529], ["Si", 0.9991, 0.8321, 0.0523], ["Si", 1.0, 0.3326, 0.0536], ["C", 0.1667, 0.5, 0.0661], ["C", 0.3333, 0.8333, 0.0661], ["C", 0.1667, 1.0, 0.0661], ["C", 0.3333, 0.3333, 0.0661], ["C", 0.5, 0.6667, 0.0661], ["C", 0.5, 0.1667, 0.0661], ["C", 0.6667, 0.5, 0.0661], ["C", 0.8333, 0.8333, 0.0661], ["C", 0.6667, 1.0, 0.0661], ["C", 0.8333, 0.3333, 0.0661], ["C", 0.0, 0.6667, 0.0661], ["C", 0.0, 0.1667, 0.0661], ["Si", 0.1667, 0.5, 0.1059], ["Si", 0.3333, 0.8333, 0.1059], ["Si", 0.1667, 1.0, 0.1059], ["Si", 0.3333, 0.3333, 0.1059], ["Si", 0.5, 0.6667, 0.1059], ["Si", 0.5, 0.1667, 0.1059], ["Si", 0.6667, 0.5, 0.1059], ["Si", 0.8333, 0.8333, 0.1059], ["Si", 0.6667, 1.0, 0.1059], ["Si", 0.8333, 0.3333, 0.1059], ["Si", 0.0, 0.6667, 0.1059], ["Si", 0.0, 0.1667, 0.1059], ["C", 0.1667, 0.6667, 0.1191], ["C", 0.3333, 0.0, 0.1191], ["C", 0.1667, 0.1667, 0.1191], ["C", 0.3333, 0.5, 0.1191], ["C", 0.5, 0.8333, 0.1191], ["C", 0.5, 0.3333, 0.1191], ["C", 0.6667, 0.6667, 0.1191], ["C", 0.8333, 0.0, 0.1191], ["C", 0.6667, 0.1667, 0.1191], ["C", 0.8333, 0.5, 0.1191], ["C", 0.0, 0.8333, 0.1191], ["C", 0.0, 0.3333, 0.1191], ["Si", 0.1667, 0.6667, 0.1588], ["Si", 0.3333, 0.0, 0.1588], ["Si", 0.1667, 0.1667, 0.1588], ["Si", 0.3333, 0.5, 0.1588], ["Si", 0.5, 0.8333, 0.1588], ["Si", 0.5, 0.3333, 0.1588], ["Si", 0.6667, 0.6667, 0.1588], ["Si", 0.8333, 0.0, 0.1588], ["Si", 0.6667, 0.1667, 0.1588], ["Si", 0.8333, 0.5, 0.1588], ["Si", 0.0, 0.8333, 0.1588], ["Si", 0.0, 0.3333, 0.1588], ["C", 1.0, 0.5, 0.1719], ["C", 0.1667, 0.8333, 0.1719], ["C", 0.0, 0.0, 0.1719], ["C", 0.1667, 0.3333, 0.1719], ["C", 0.3333, 0.6667, 0.1719], ["C", 0.3333, 0.1667, 0.1719], ["C", 0.5, 0.5, 0.1719], ["C", 0.6667, 0.8333, 0.1719], ["C", 0.5, 1.0, 0.1719], ["C", 0.6667, 0.3333, 0.1719], ["C", 0.8333, 0.6667, 0.1719], ["C", 0.8333, 0.1667, 0.1719], ["Si", 1.0, 0.5, 0.2117], ["Si", 0.1667, 0.8333, 0.2117], ["Si", 0.0, 0.0, 0.2117], ["Si", 0.1667, 0.3333, 0.2117], ["Si", 0.3333, 0.6667, 0.2117], ["Si", 0.3333, 0.1667, 0.2117], ["Si", 0.5, 0.5, 0.2117], ["Si", 0.6667, 0.8333, 0.2117], ["Si", 0.5, 1.0, 0.2117], ["Si", 0.6667, 0.3333, 0.2117], ["Si", 0.8333, 0.6667, 0.2117], ["Si", 0.8333, 0.1667, 0.2117], ["C", 0.1667, 0.6667, 0.225], ["C", 0.3333, 0.0, 0.225], ["C", 0.1667, 0.1667, 0.225], ["C", 0.3333, 0.5, 0.225], ["C", 0.5, 0.8333, 0.225], ["C", 0.5, 0.3333, 0.225], ["C", 0.6667, 0.6667, 0.225], ["C", 0.8333, 0.0, 0.225], ["C", 0.6667, 0.1667, 0.225], ["C", 0.8333, 0.5, 0.225], ["C", 0.0, 0.8333, 0.225], ["C", 0.0, 0.3333, 0.225], ["H", 0.1667, 0.6667, 0.2475], ["H", 0.3333, 0.0, 0.2475], ["H", 0.1667, 0.1667, 0.2475], ["H", 0.3333, 0.5, 0.2475], ["H", 0.5, 0.8333, 0.2475], ["H", 0.5, 0.3333, 0.2475], ["H", 0.6667, 0.6667, 0.2475], ["H", 0.8333, 0.0, 0.2475], ["H", 0.6667, 0.1667, 0.2475], ["H", 0.8333, 0.5, 0.2475], ["H", 0.0, 0.8333, 0.2475], ["H", 0.0, 0.3333, 0.2475], ["O", 0.7375, 0.8617, 0.8971], ["O", 0.9019, 0.7968, 0.7049], ["O", 0.8044, 0.6496, 0.8731], ["O", 0.1908, 0.148, 0.6536], ["Si", 0.5213, 0.5578, 0.6721], ["O", 0.8095, 0.1826, 0.6125], ["Ga", 0.653, 0.0286, 0.6951], ["N", 0.5065, 0.7208, 0.7627], ["N", 0.9885, 0.6127, 0.826], ["O", 0.6425, 0.838, 0.966], ["Si", 0.9287, 0.1878, 0.815], ["O", 0.5135, 0.2679, 0.8735], ["Si", 0.3206, 0.1145, 0.6462], ["O", 0.8595, 0.8638, 0.6497], ["Si", 0.5654, 0.7869, 0.8932], ["N", 0.0104, 0.4919, 0.9661], ["N", 0.3468, 0.6862, 0.6145], ["O", 0.0547, 0.2063, 0.8356], ["Si", 0.0051, 0.3376, 0.9536], ["Ga", 0.8684, 0.7482, 0.7425], ["O", 0.0467, 0.6103, 0.9164], ["O", 0.3306, 0.0748, 0.9179], ["N", 0.157, 0.5743, 0.6535], ["O", 0.2465, 0.0263, 0.6993], ["O", 0.1346, 0.7983, 0.963], ["Si", 0.2686, 0.5286, 0.6354], ["O", 0.2686, 0.777, 0.8455], ["O", 0.3023, 0.3307, 0.9004], ["Ga", 0.8133, 0.616, 0.8335], ["N", 0.6439, 0.0242, 0.7704], ["Si", 0.3175, 0.9284, 0.6903], ["O", 0.9718, 0.4354, 0.871], ["Ga", 0.8632, 0.7227, 0.6687], ["O", 0.5908, 0.7277, 0.6652], ["N", 0.4998, 0.816, 0.8144], ["Si", 0.3977, 0.6787, 0.7915], ["O", 0.2121, 0.7559, 0.6985], ["O", 0.8077, 0.6426, 0.6098], ["N", 0.7311, 0.2671, 0.6598], ["O", 0.5012, 0.6158, 0.8853], ["N", 0.9816, 0.6532, 0.6601], ["Si", 0.6404, 0.882, 0.7511], ["O", 0.0077, 0.3458, 0.9197], ["O", 0.0386, 0.0853, 0.7375], ["N", 0.4959, 0.9869, 0.9637], ["O", 0.0446, 0.9001, 0.9097], ["O", 0.6703, 0.9068, 0.7186], ["Si", 0.0646, 0.6371, 0.6311], ["O", 0.3616, 0.49, 0.6585], ["Ga", 0.794, 0.1963, 0.7575], ["Ga", 0.1482, 0.9883, 0.9415], ["Ga", 0.6085, 0.1762, 0.6262], ["N", 0.4932, 0.9952, 0.6104], ["O", 0.2367, 0.122, 0.8525], ["Ga", 0.6498, 0.6855, 0.781], ["O", 0.3106, 0.0843, 0.771], ["N", 0.672, 0.3845, 0.709], ["Si", 0.2214, 0.2401, 0.834], ["N", 0.5257, 0.0523, 0.8276], ["Si", 0.1524, 0.9376, 0.7781], ["O", 0.8367, 0.3829, 0.754], ["O", 0.6843, 0.4444, 0.9183], ["Si", 0.9136, 0.4438, 0.8401], ["N", 0.6577, 0.6184, 0.8167], ["Si", 0.6608, 0.5011, 0.622], ["Ga", 0.4663, 0.1296, 0.9477], ["Si", 0.4426, 0.8776, 0.8426], ["O", 0.4875, 0.8061, 0.9204], ["N", 0.5351, 0.4986, 0.9625], ["Ga", 0.8678, 0.8052, 0.8971], ["N", 0.6573, 0.3514, 0.6097], ["Si", 0.3746, 0.2499, 0.7806], ["O", 0.475, 0.9966, 0.7038], ["Ga", 0.687, 0.4452, 0.8815], ["Si", 0.3431, 0.4699, 0.8813], ["Si", 0.6178, 0.9936, 0.806], ["Si", 0.8249, 0.3754, 0.7197], ["Si", 0.007, 0.6314, 0.9493], ["O", 0.1906, 0.865, 0.8032], ["N", 0.0666, 0.8356, 0.75], ["O", 0.6715, 0.8398, 0.612], ["O", 0.4957, 0.3293, 0.8074], ["Si", 0.1644, 0.7184, 0.8174], ["N", 0.3271, 0.955, 0.6542], ["O", 0.7763, 0.0452, 0.8213], ["N", 0.7399, 0.4075, 0.8449], ["N", 0.1685, 0.7986, 0.6122], ["Si", 0.1002, 0.2001, 0.6337], ["O", 0.4526, 0.3449, 0.7522], ["Ga", 0.0855, 0.9602, 0.7189], ["O", 0.6946, 0.5795, 0.7501], ["O", 0.0151, 0.9965, 0.9645], ["Si", 0.826, 0.1829, 0.6479], ["O", 0.9849, 0.5072, 0.6087], ["O", 0.5247, 0.8729, 0.8703], ["O", 0.5105, 0.5096, 0.7052], ["O", 0.6427, 0.3155, 0.9647], ["O", 0.397, 0.5259, 0.7978], ["O", 0.0128, 0.069, 0.6109], ["O", 0.9916, 0.2258, 0.6544], ["O", 0.7911, 0.2047, 0.7165], ["Si", 0.6695, 0.4825, 0.9504], ["Si", 0.5771, 0.4487, 0.7292], ["Si", 0.0844, 0.6143, 0.6823], ["O", 0.1435, 0.3296, 0.966], ["Si", 0.6372, 0.346, 0.6731], ["N", 0.7949, 0.8678, 0.7632], ["O", 0.4694, 0.2403, 0.662], ["O", 0.9476, 0.171, 0.78], ["O", 0.3173, 0.1376, 0.9669], ["N", 0.655, 0.5144, 0.6588], ["Si", 0.9591, 0.0275, 0.7672], ["Ga", 0.3268, 0.1826, 0.8876], ["Ga", 0.5641, 0.2334, 0.838], ["O", 0.9764, 0.4909, 0.7049], ["O", 0.9155, 0.3308, 0.8174], ["O", 0.2302, 0.6421, 0.7961], ["N", 0.8449, 0.6246, 0.9603], ["O", 0.5214, 0.5081, 0.6095], ["N", 0.3541, 0.4123, 0.8469], ["N", 0.1896, 0.3634, 0.6152], ["Si", 0.0695, 0.4864, 0.8993], ["O", 0.8586, 0.196, 0.9656], ["O", 0.2297, 0.5286, 0.8881], ["Si", 0.4965, 0.8322, 0.9534], ["O", 0.3374, 0.1501, 0.6119], ["Si", 0.482, 0.4819, 0.8205], ["N", 0.711, 0.0117, 0.6586], ["Si", 0.7099, 0.8629, 0.6456], ["Si", 0.3416, 0.8576, 0.6255], ["O", 0.0431, 0.9909, 0.7915], ["O", 0.3527, 0.691, 0.9666], ["O", 0.2456, 0.2498, 0.7993]]}, "definitions": "The barrier for holes is the channel's valence edge less the insulator's, and that for electrons is the insulator's conduction edge less the channel's. By our own rule, the glass's valence edge passes over one filled level for every 20 anions, which in oxides usually puts it 0.2 to 0.7 eV under the highest, and with nitrogen can put it further. Its conduction edge passes over up to as many empty levels that are spread over fewer than ten atoms.", "run_times": ["r²SCAN and HSE06 on the channel's crystal (8 atoms): 8 s on 16 vCPUs (Intel Xeon).", "melt, quench and vibrations of the glass with PET-MAD, 6 runs (123 atoms): 2,145 to 3,449 s each on 4 vCPUs (AMD EPYC).", "r²SCAN relaxation of the glass in the DFT code, 6 runs (123 atoms): 153 to 529 s each on 16 vCPUs (AMD EPYC, Intel Xeon).", "levels of the glass in the DFT code, once with HSE06 and twice with dielectric-dependent PBE0, 6 runs (123 atoms): 252 to 461 s each on 16 vCPUs (AMD EPYC, Intel Xeon).", "melt and quench of the insulator on the channel with PET-MAD, 10 runs (301 atoms): 1,266 to 3,832 s each on 16 vCPUs (AMD EPYC, Intel Xeon).", "r²SCAN relaxation of the stack in the DFT code, 10 runs (397 atoms): 159 to 298 s each on 16 vCPUs (AMD EPYC, Intel Xeon)."]}